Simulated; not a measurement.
{"formula": "Tl3WBr8", "space_group": "Cmc2_1", "property": "Bader charges", "method": {"name": "r²SCAN+U+rVV10 (U = 3 eV on W), with Bader's analysis of the density", "program": "our DFT code", "known_error": "In our tests on over 100 crystals, our DFT code's and VASP's mean charges of an element differed by 0.01 e in the median, and by about 0.3 e at most, in perchlorates, where our DFT code's match a calculation with all the electrons."}, "notes": ["Sites are numbered by element in the order of the structure's list, and are given only where an element's atoms differ by 0.05 e or more.", "A Bader charge is not an oxidation state: in a salt it's usually smaller, and in an alloy it also counts how the atoms share the space.", "Our own script averages the atoms' charges, and gives any maximum of the density on a bond between two like atoms of a non-metal or metalloid to those atoms.", "The values leave out spin–orbit coupling.", "The remaining notes are on the crystal's structure and ground state.", "The magnetic orders were compared without spin–orbit coupling, which is strong on W, and can change which is lowest.", "r²SCAN+U+rVV10 can choose the wrong magnetic order, or give one to a crystal that really has none.", "With a U, an order of the d orbitals can distort a crystal far more than it really does."], "caution": "The crystal's structure or ground state is in some doubt; see the notes after the results.", "structure": {"cell": {"a": 8.694, "b": 17.995, "c": 9.725}, "sites": [["Tl", "4a", 0, 0.1667, 0], ["Tl", "8b", 0.2409, 0.061, 0.4069], ["W", "4a", 0, 0.3417, 0.501], ["Br", "4a", 0, 0.0161, 0.1394], ["Br", "4a", 0, 0.2106, 0.408], ["Br", "4a", 0, 0.3265, 0.0015], ["Br", "4a", 0, 0.4713, 0.6088], ["Br", "8b", 0.2062, 0.304, 0.6684], ["Br", "8b", 0.2097, 0.3803, 0.3308]], "relaxed_in": "r²SCAN+U+rVV10 (U = 3 eV on W)", "starting_structure": "a calculated one from the Alexandria database"}, "values": {"mean_charges_e": {"Tl": 0.75, "W": 1.85, "Br": -0.51}, "charges_of_unlike_sites_e": {"Tl1": 0.84, "Tl2": 0.71, "Br1": -0.61, "Br2": -0.53, "Br3": -0.52, "Br4": -0.54, "Br5": -0.47, "Br6": -0.49}, "mean_basin_volumes_Å3": {"Tl": 29.7, "W": 14.2, "Br": 34.2}}, "ground_state": {"method": "r²SCAN+U+rVV10", "program": "our DFT code", "energy_above_hull_meV_per_atom": 72, "magnetic_order": "ferromagnetic", "kind_of_order_is_decided_in_this_method": false}, "notes_on_the_results": {"notes": ["The remaining notes are on the crystal's structure and ground state.", "The crystal's relaxation began in space group P6_3mc with 24 atoms in the primitive cell, and didn't keep that symmetry.", "The magnetic order is undecided, since the lowest states are too close to rank with confidence. The spins lie 7.4 Å or more apart and hardly couple, so they would be paramagnetic at all but the lowest temperatures.", "The gap in r²SCAN+U+rVV10 may be too narrow, but a U on Mo or W can also open a gap in a crystal that is really a metal."]}, "run_times": {"this_property": ["Our DFT code, r²SCAN+U+rVV10 single point with Bader charges (48 atoms, 36 k-points, spin-polarised): 3.6 min on 16 vCPUs (AMD EPYC)."]}}